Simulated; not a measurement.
{"series": "Ta in the voids of amorphous Ti–Si–N with 43 to 50% N", "what_changes": "the share of Si", "about": "These values are gathered from the members' own records, and the series may have further members that aren't given here. A pair of members is compared in the methods that have both. The methods disagree on it if two put it in opposite orders, each by more than any stated margin, and it's otherwise too close to tell if one is within that margin. Signs are counted likewise. A percentage is null where the mean size is within the margin. Agreement between methods doesn't show that they're right.", "quantities": [{"quantity": "the mean solution energy of an extra atom that was put into a void, against its element, in eV", "methods_and_checks": ["Plane-wave PAW DFT, on paths that a learned potential proposed, in cells of 100 to 120 atoms that learned potentials quenched. The other methods are single points on them, and PBEsol's and RPBE's are scaled to their own volumes. This missed its check. It rests on three loose measurements of Cu's activation energy, with a mark of 25% on average. The last probably includes the energy of solution, and our mean top over the element is 58% under it. We found no value that we could use for amorphous Ta–N, Ta–Si–N, Ti–Si–N, W–N or a carbide. In 32 scored cases in metallic glasses the same barrier was on average 53% off, and too low in all. So these single hops' barriers and rates shouldn't be taken for those of long-range diffusion. No solution energy was checked. Sites differ, so in nitrides and carbides a case's mean solution energy has a standard error of about 0.24 eV (34% of its typical size), and its mean barrier one of 0.23 eV (18%). In other hosts those are 0.16 eV (26%) and 0.18 eV (16%)."], "members": [{"member": "amorphous TiN", "note": "Its record has doubts on 1 of 4 places.", "PBEsol": -0.34, "RPBE": 0.23}, {"member": "amorphous Ti₄₂Si₈N₅₀", "PBEsol": -1.01, "RPBE": -0.24}, {"member": "amorphous Ti₃₅Si₂₂N₄₃"}]}, {"quantity": "the mean barrier of the lowest single hop that was found from where it came to rest, in eV", "methods_and_checks": ["Plane-wave PAW DFT, on paths that a learned potential proposed, in cells of 100 to 120 atoms that learned potentials quenched. The other methods are single points on them, and PBEsol's and RPBE's are scaled to their own volumes. This missed its check. It rests on three loose measurements of Cu's activation energy, with a mark of 25% on average. The last probably includes the energy of solution, and our mean top over the element is 58% under it. We found no value that we could use for amorphous Ta–N, Ta–Si–N, Ti–Si–N, W–N or a carbide. In 32 scored cases in metallic glasses the same barrier was on average 53% off, and too low in all. So these single hops' barriers and rates shouldn't be taken for those of long-range diffusion. No solution energy was checked. Sites differ, so in nitrides and carbides a case's mean solution energy has a standard error of about 0.24 eV (34% of its typical size), and its mean barrier one of 0.23 eV (18%). In other hosts those are 0.16 eV (26%) and 0.18 eV (16%)."], "members": [{"member": "amorphous TiN", "note": "Its record has doubts on 1 of 4 places.", "PBEsol": 1.96, "RPBE": 1.89}, {"member": "amorphous Ti₄₂Si₈N₅₀", "r²SCAN": 1.99, "PBEsol": 1.94, "RPBE": 1.84}, {"member": "amorphous Ti₃₅Si₂₂N₄₃"}]}, {"quantity": "the mean energy at that hop's top, against the guest's element, in eV", "methods_and_checks": ["Plane-wave PAW DFT, on paths that a learned potential proposed, in cells of 100 to 120 atoms that learned potentials quenched. The other methods are single points on them, and PBEsol's and RPBE's are scaled to their own volumes. This missed its check. It rests on three loose measurements of Cu's activation energy, with a mark of 25% on average. The last probably includes the energy of solution, and our mean top over the element is 58% under it. We found no value that we could use for amorphous Ta–N, Ta–Si–N, Ti–Si–N, W–N or a carbide. In 32 scored cases in metallic glasses the same barrier was on average 53% off, and too low in all. So these single hops' barriers and rates shouldn't be taken for those of long-range diffusion. No solution energy was checked. Sites differ, so in nitrides and carbides a case's mean solution energy has a standard error of about 0.24 eV (34% of its typical size), and its mean barrier one of 0.23 eV (18%). In other hosts those are 0.16 eV (26%) and 0.18 eV (16%)."], "members": [{"member": "amorphous TiN", "note": "Its record has doubts on 1 of 4 places.", "PBEsol": 1.62, "RPBE": 2.12}, {"member": "amorphous Ti₄₂Si₈N₅₀", "r²SCAN": 1.54, "PBEsol": 0.93, "RPBE": 1.6}, {"member": "amorphous Ti₃₅Si₂₂N₄₃"}]}]}